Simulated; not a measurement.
{"formula": "CaAgSb", "space_group": "Pnma", "property": "Seebeck coefficient against doping and temperature", "of": {"carriers": "holes"}, "method": {"name": "Boltzmann equation at a constant relaxation time, on HSE06's bands with spin–orbit coupling, as our own script fitted them to its levels and r²SCAN's", "program": "The DFT code and BoltzTraP2 26.3.1", "known_error": "In our tests on five undoped semimetals at 300 K, it had the wrong sign in two, and missed the measured coefficients by 8 to 79 μV/K, while it gave another, Fe₂VAl, a false gap of about 1 eV. In later tests with the DFT code on ScAs and WSi₂, whose bands overlap by over 1 eV, it had the right signs, and missed their small coefficients by up to 7 μV/K. In our tests on 16 doped crystals with gaps under 1 eV in r²SCAN, it missed 66 measured coefficients by 20 μV/K in the median, and nine in ten by under 70. Our checks add no k-points between the lines that a note describes, so a value can occasionally be off by several times what they show, above all where many bands cross near an edge, as in a supercell."}, "notes": ["The undoped values hang on the gap, and the coefficient above all on the assumption that electrons and holes have the same relaxation time. At 300 K they hold only for a perfect crystal, since a real one's defects can outnumber so few carriers.", "Each mass is that of one parabolic band with as many holes and the same conductivity or Seebeck coefficient. Those are of the holes alone, and count the undoped crystal's own among them.", "The values without an axis are for grains of all orientations side by side.", "While one sign of carrier conducts, the coefficient depends on how the relaxation time changes with energy, and not on its length. The second set of values has scattering in proportion to the density of states, which in doped crystals missed measurements by more, nearly always falling short, and sometimes had the wrong sign.", "Doping only moves the Fermi level in the static crystal's bands, which is crude at 10²¹ per cm³. Phonon drag and polarons are left out, and whether the crystal can be so doped or so heated isn't calculated.", "The remaining notes are on the crystal's structure and ground state.", "A real form can lie above another if it is made at high pressure or temperature. DFT can also misrank two forms, as r²SCAN puts rutile above anatase, and hcp Co above bcc."], "caution": "The crystal's structure or ground state is in some doubt; see the notes after the results.", "structure": {"cell": {"a": 7.713, "b": 4.586, "c": 8.47}, "sites": [["Ca", "4c", 0.0223, 0.25, 0.1932], ["Ag", "4c", 0.1382, 0.25, 0.5634], ["Sb", "4c", 0.2566, 0.25, 0.8847]], "relaxed_in": "r²SCAN", "starting_structure": "a measured one from the Crystallography Open Database"}, "values": {"net_doping_per_cm3": [1e+18, 1e+19, 1e+20, 1e+21], "seebeck_coefficient_microvolt_per_K": {"300 K": [276, 111, 37, null], "600 K": [218, 188, 77, null], "900 K": [67, 178, 115, null]}, "seebeck_coefficient_with_scattering_by_density_of_states_microvolt_per_K": {"300 K": [222, 63, 7, null], "600 K": [260, 123, 15, null], "900 K": [191, 152, 32, null]}, "seebeck_coefficient_by_axis_microvolt_per_K": {"a": {"300 K": [269, 106, 45, null], "600 K": [null, 189, 96, null], "900 K": [null, 197, 142, null]}, "b": {"300 K": [277, 110, 33, null], "600 K": [269, 185, 66, null], "900 K": [null, 197, 101, null]}, "c": {"300 K": [281, 115, 44, null], "600 K": [null, 193, 87, null], "900 K": [null, 127, 128, null]}}, "conductivity_over_relaxation_time_1e18_per_ohm_m_s": {"300 K": [0.17, 1.5, 9.2, null], "600 K": [0.24, 1.3, 8.9, null], "900 K": [0.9, 1.4, 8.5, null]}, "conductivity_over_relaxation_time_by_axis_1e18_per_ohm_m_s": {"a": {"300 K": [0.076, 0.65, 4.1, null], "600 K": [0.1, 0.57, 4.2, null], "900 K": [0.39, 0.64, 4.2, null]}, "b": {"300 K": [0.32, 2.9, 16, null], "600 K": [0.43, 2.5, 15, null], "900 K": [1.4, 2.5, 14, null]}, "c": {"300 K": [0.11, 1.0, 7.2, null], "600 K": [0.2, 0.93, 7.1, null], "900 K": [0.88, 1.2, 6.8, null]}}, "undoped_seebeck_coefficient_microvolt_per_K": {"300 K": 250, "600 K": 97, "900 K": 41}, "undoped_seebeck_coefficient_with_scattering_by_density_of_states_microvolt_per_K": {"300 K": 554, "600 K": 284, "900 K": 193}, "undoped_seebeck_coefficient_by_axis_microvolt_per_K": {"a": {"300 K": null, "600 K": null, "900 K": null}, "b": {"300 K": null, "600 K": null, "900 K": null}, "c": {"300 K": null, "600 K": null, "900 K": null}}, "undoped_conductivity_over_relaxation_time_1e18_per_ohm_m_s": {"300 K": 0.0029, "600 K": 0.18, "900 K": 0.87}, "undoped_conductivity_over_relaxation_time_by_axis_1e18_per_ohm_m_s": {"a": {"300 K": 0.0013, "600 K": 0.076, "900 K": 0.38}, "b": {"300 K": 0.0048, "600 K": 0.29, "900 K": 1.4}, "c": {"300 K": null, "600 K": 0.17, "900 K": 0.89}}, "undoped_carriers_of_each_sign_per_cm3": {"300 K": 1.2e+16, "600 K": 8.9e+17, "900 K": 5e+18}, "fermi_level_below_the_valence_band_top_eV": {"300 K": [-0.01, 0.08, 0.3, null], "600 K": [-0.07, 0.05, 0.28, null], "900 K": [-0.06, 0.0, 0.26, null]}, "conductivity_mass_in_electron_masses": {"300 K": [0.17, 0.19, 0.31, null], "600 K": [0.2, 0.21, 0.32, null], "900 K": [0.24, 0.25, 0.33, null]}, "seebeck_mass_in_electron_masses": {"300 K": [0.18, 0.19, 0.27, null], "600 K": [0.2, 0.2, 0.29, null], "900 K": [0.23, 0.23, 0.31, null]}, "highest_power_factor_over_relaxation_time_1e10_W_per_m_K2_s": {"300 K": 1.9, "600 K": 6.7, "900 K": 14}, "doping_at_that_power_factor_per_cm3": {"300 K": 6e+18, "600 K": 3e+20, "900 K": 4e+20}, "seebeck_coefficient_at_that_power_factor_microvolt_per_K": {"300 K": 139, "600 K": 55, "900 K": 78}, "with_a_coefficient_of_at_least_100_microvolt_per_K": {"highest_power_factor_over_relaxation_time_1e10_W_per_m_K2_s": {"600 K": 5.1, "900 K": 12}, "doping_at_that_power_factor_per_cm3": {"600 K": 3e+19, "900 K": 2e+20}, "seebeck_coefficient_at_that_power_factor_microvolt_per_K": {"600 K": 123, "900 K": 100}}, "gap_of_these_bands_eV": 0.33}, "ground_state": {"method": "r²SCAN", "program": "dft", "energy_above_hull_meV_per_atom": 7, "magnetic_order": "none"}, "notes_on_the_results": {"notes": ["The bands are r²SCAN's, corrected by a fit to HSE06's own levels at 38 k-points. Near the edges the fit misses a point that is left out of it by about 6 meV, on average.", "The bands have a gap of 0.33 eV, against a gap of 0.11 eV in r²SCAN with spin–orbit coupling. HSE06 was made self-consistent on a thin k-mesh, which can widen a narrow gap by about 0.05 eV.", "Within 0.3 eV of their top, the valence bands have maxima at Γ (one valley).", "The sums count the calculated bands' states within 1.2 eV of the band edges, with BoltzTraP2's limit on the Fermi function's argument (fd._FD_XMAX) set to 60. For the second set, our script finds the mean squared velocity at each energy in bins of 0.005 meV, on up to eight randomly shifted k-meshes.", "BoltzTraP2 interpolated the bands from 1,268 k-points that symmetry leaves distinct, and misses further points near the edges by about 2 meV. The crystal's lattice planes lie up to 8.5 Å apart, so each k-point near a band edge was put on a line of 12 across the zone, at right angles to those planes. As a check, the sums were repeated with lines of half as many, and with a Fourier series that is smoother from one line to the next, each time with other random shifts. That changes the given tables of Seebeck coefficients and conductivities by 5% or less, with a coefficient's size taken as at least 86 μV/K and at most 500. Any that it changes by over 5%, or doesn't give, is null, as is an axis's coefficient wherever its conductivity is. So is any mass or power factor that rests on one, or itself changes by over 10%, or whose best doping isn't settled.", "The undoped crystal's own electrons and holes change the coefficient by 10 μV/K or more up to 10¹⁸ per cm³ at 600 K and up to 10¹⁹ at 900 K, and the second set's often at heavier doping and lower temperature too. Those values hang on the gap, and on giving electrons and holes the same relaxation time.", "A Seebeck coefficient is also null where the Fermi level would lie over 0.5 eV beyond the gap, which wasn't calculated.", "The highest power factor is sought among the dopings of 10¹⁷ to 10²¹ per cm³ that give the coefficient the carriers' own sign, and leave the Fermi level within 0.5 eV of the gap. At 600 and 900 K it is still rising at one of those limits. At 600 and 900 K its coefficient is under 100 μV/K in size, so the carriers' own conduction of heat would leave a poor thermoelectric.", "The remaining notes are on the crystal's structure and ground state.", "The crystal lies 7 meV per atom above another structure of this formula, one built by analogy with a form of CaAgAs, in space group P-62m.", "In r²SCAN, a gap as narrow as this crystal's is often half the real one, or less."]}, "run_times": {"this_property": ["r²SCAN+SOC single point with band energies, 21 runs (12 atoms, 60 k-points): from 17 s (bands at 8 k-points) to 5.6 min (bands at 84 k-points) on 16 vCPUs, summing to 35 min.", "Gaussian-process model of a hybrid's correction to the bands, 3 runs: 1 to 3 s each on 4 vCPUs, summing to 5 s.", "HSE06+SOC single point with band energies, 4 runs (12 atoms, 18 k-points, light settings): from 1.7 min to 2.3 min (both of those: bands at 6 k-points) on 32 vCPUs (AMD EPYC), summing to 7.9 min.", "BoltzTraP2, band interpolation and Boltzmann transport, 3 runs (12 atoms, 7 bands): from 17 s to 37 s (both of those: 1,268 irreducible k-points) on 4 vCPUs (AMD EPYC), summing to 85 s.", "BoltzTraP2, band interpolation and search for valleys (12 atoms, 7 bands, 353 irreducible k-points): 10 s on 4 vCPUs (AMD EPYC).", "Together these used 14 vCPU-hours."]}}